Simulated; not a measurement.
{"formula": "ScNi2Zn", "space_group": "I4/mmm", "property": "electric field gradients and quadrupole couplings", "method": {"name": "r²SCAN", "program": "our DFT code", "known_error": "In our tests on 74 crystals, 83 quadrupole couplings of various elements lay typically 10% from the measured ones, and within 25% four times in five, though small ones can be far off."}, "notes": ["The gradients are for atoms at rest. Vzz is the tensor's principal value of largest size. A coupling is the size of eQVzz/h, for the isotope's tabulated quadrupole moment Q (Stone, IAEA, INDC(NDS)-0833, 2021).", "The gradient at Ni is less sure than the known error says. In our repeats of gradients over 0.3 × 10²¹ V/m² that passed our other checks, our DFT code's and VASP's sizes differed by over a quarter at 17 of 48 sites of Ni and 12 of 44 of Ir, against 4% of all others."], "caution": "Some of these results are doubtful; see the notes after them.", "structure": {"cell": {"a": 4.216, "c": 6.014}, "sites": [["Sc", "2a", 0, 0, 0], ["Ni", "4d", 0, 0.5, 0.25], ["Zn", "2b", 0, 0, 0.5]], "relaxed_in": "r²SCAN", "starting_structure": "a calculated one from the Alexandria database"}, "values": {"sites": {"Sc": {"Vzz_1e21_V_per_m2": -0.01}, "Ni": {"Vzz_1e21_V_per_m2": -0.06, "asymmetry": 0.0, "Vzz_axis": "along c", "isotope": "61Ni", "quadrupole_coupling_size_MHz": 0.216, "highest_NQR_line_MHz": 0.108}, "Zn": {"Vzz_1e21_V_per_m2": -0.14, "asymmetry": 0.0, "isotope": "67Zn", "quadrupole_coupling_size_MHz": 0.407, "highest_NQR_line_MHz": 0.122}}}, "ground_state": {"method": "r²SCAN", "program": "our DFT code", "energy_above_hull_meV_per_atom": 49, "magnetic_order": "none", "kind_of_order_is_decided_in_this_method": false}, "notes_on_the_results": {"notes": ["At Ni, a coarser mesh of k-points changes the gradient by 63%.", "By Löwdin's projections, Ni's d orbitals hold 8.95 electrons, and dxy + dx²−y² − (dxz + dyz)/2 − dz² is −0.01, with z along the axis of Vzz. These counts move charge from anions to cations, so they compare only between sites with like neighbours, and to about 0.03 electron. A positive imbalance makes Vzz more positive, but uneven p orbitals, which aren't counted, often outweigh it.", "At Sc and Zn, a coarser mesh of k-points may change the gradient by up to a quarter, or by 0.04 × 10²¹ V/m² where it is small.", "At Sc the asymmetry comes out as 0.00, and 45Sc's coupling and highest NQR line as 0.048 and 0.01 MHz. Only Vzz is given as a value, and it shows only that the gradient is near zero, since in a metal so small a one may be mostly the k-mesh's noise.", "The remaining notes are on the crystal's structure and ground state.", "The crystal's structure is within 0.1 Å of space group Fm-3m.", "The crystal's relaxation began in space group Pmmn with 8 atoms in the primitive cell, and ended within 0.03 Å of the higher symmetry of space group I4/mmm."]}, "run_times": {"this_property": ["Our DFT code, r²SCAN single point with electric field gradients (8 atoms, 3,528 k-points): 30 s on 16 vCPUs (Intel Xeon).", "Our DFT code, r²SCAN single point with electric field gradients (8 atoms, 1,694 k-points): 36 s on 4 vCPUs (Intel Xeon).", "Our DFT code, r²SCAN single point (8 atoms, 768 k-points): 34 s on 4 vCPUs (Intel Xeon).", "Together these used 13 vCPU-minutes."]}}